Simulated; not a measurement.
{"formula": "Ce3PrNd2N6", "space_group": "C2/m", "property": "band gap", "method": {"name": "HSE06, without phonons or spin–orbit coupling", "program": "our DFT code", "known_error": "In our tests HSE06 left no gap in two magnets that are measured to have one of about 1 eV or more."}, "notes": ["The calculation keeps the crystal's symmetry, so it could miss a gap that needs orbitals or charges to order, or atoms to pair.", "The remaining notes are on the crystal's structure and ground state.", "Pr and Nd are calculated as trivalent, with their 4f electrons held in the core, so those moments and levels are left out. Their PAW files are pslibrary's, regenerated with an added f projector that was set by agreement with VASP.", "r²SCAN leaves the 4f electron of trivalent Ce at the Fermi level, which can make an insulator a metal. A partly filled 4f shell has several states in r²SCAN, and a calculation can end in one that is up to 0.1 eV per atom above the lowest.", "r²SCAN can give a metal moments that are too large, or that the real one lacks, and can choose the wrong order."], "values": {"band_gap_eV": 0.0, "sizes_of_the_largest_moments_within_atomic_spheres_μB": {"Ce": 0.77}}, "structure": {"cell": {"a": 6.259, "b": 10.84, "c": 6.266, "beta": 109.43}, "sites": [["Ce", "2a", 0, 0, 0], ["Ce", "4g", 0, 0.3331, 0], ["Pr", "2d", 0, 0.5, 0.5], ["Nd", "4h", 0, 0.1666, 0.5], ["N", "4i", 0.2518, 0, 0.7631], ["N", "8j", 0.2443, 0.1679, 0.2366]], "relaxed_in": "r²SCAN", "starting_structure": "a calculated one from the Alexandria database"}, "ground_state": {"method": "r²SCAN", "program": "our DFT code", "energy_above_hull_meV_per_atom": 0, "band_gap_eV": 0.0, "magnetic_order_without_the_4f_moments_of_Pr_and_Nd": "antiferromagnetic"}, "run_times": {"this_property": ["Our DFT code, HSE06 single point with band energies, 2 runs (24 atoms, 45 k-points, bands at 11 k-points, spin-polarised): 38 min to 2.3 h each on 32 vCPUs.", "Our DFT code, PBEsol+U single point, 2 runs (24 atoms, 9 k-points, spin-polarised): 21 to 50 s each on 4 vCPUs (Intel Xeon).", "Our DFT code, PBEsol+U search for the lowest filling of the orbitals (24 atoms, 9 k-points, spin-polarised, light settings): 75 s on 4 vCPUs (Intel Xeon).", "Together these used 93 vCPU-hours."]}}